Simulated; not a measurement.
{"formula": "Ti4NbZn", "space_group": "C2/m", "property": "relaxed structure and formation energy", "method": {"name": "r²SCAN", "program": "dft", "known_error": "On alloys and other crystals with few anions or none in our tests, it missed measured formation enthalpies by 0.05 eV per atom and volumes by 1.5% on average. Its competing phases and elements may have used any of our builds. Put on one zero, their energies agreed within 0.13 meV per atom in nine of ten, but about one magnetic run in fifty ended in another state."}, "notes": ["DFT took every step of the relaxation. No distortion of lower symmetry was looked for, except any that an order of spins or orbitals brings, so the crystal may be unstable against one.", "The hull is built from a list of measured and predicted phases of these elements, in the same method. Most of those were relaxed by a learned potential and then loosely by DFT, which in a few left the potential's cell as it was.", "In our tests the cohesive energies of 22 transition metals missed by 0.4 eV per atom on average, and a compound carries its elements' errors in proportion.", "The states at the Fermi level are averaged over about 0.1 eV.", "A label such as Ti1 counts that element's sites, in the structure's order.", "The formation energy is relative to ω-Ti (lower in r²SCAN than its usual form), bcc Nb and hcp Zn.", "Our list of phases has no other structure of this formula, so none was compared."], "caution": "Some of these results are doubtful; see the notes after them.", "structure": {"cell": {"a": 9.374, "b": 3.758, "c": 6.051, "beta": 110.52}, "sites": [["Ti", "4i", 0.3375, 0, 0.173], ["Ti", "4i", 0.3327, 0, 0.659], ["Nb", "2a", 0, 0, 0], ["Zn", "2c", 0, 0, 0.5]], "relaxed_in": "r²SCAN", "before_relaxation": {"source": "a calculated one from the Alexandria database", "space_group": "C2/m", "cell": {"a": 9.397, "b": 3.734, "c": 6.094, "beta": 110.08}, "sites": [["Ti", "4i", 0.3344, 0, 0.1732], ["Ti", "4i", 0.3348, 0, 0.6607], ["Nb", "2a", 0, 0, 0], ["Zn", "2c", 0, 0, 0.5]]}}, "values": {"formation_energy_eV_per_atom": -0.044, "energy_above_hull_meV_per_atom": 46, "cohesive_energy_eV_per_atom": 4.48, "band_gap_eV": 0.0, "states_at_fermi_level_per_eV_per_atom": 0.96, "unenhanced_sommerfeld_coefficient_mJ_per_K2_per_mol_of_atoms": 2.27, "density_g_per_cm3": 5.82, "volume_Å3_per_atom": 16.63, "magnetic_order": "antiferromagnetic", "kind_of_order_is_decided_in_this_method": false, "net_moment_μB_per_formula_unit": 0.0, "dimensions_of_bonding": 3, "is_polar": false, "nearest_neighbours_Å": {"Ti–Ti": 2.75, "Ti–Zn": 2.77, "Ti–Nb": 2.82}, "neighbours": {"Ti1": "2 Zn at 2.77 Å, 3 Nb (2 at 2.84 and 1 at 2.96 Å) and 7 Ti at 2.86 to 3.09 Å [cuboctahedron]", "Ti2": "7 Ti at 2.75 to 3.09 Å, 3 Zn (2 at 2.82 and 1 at 2.92 Å) and 2 Nb at 2.82 Å [cuboctahedron]", "Nb": "10 Ti (4 at 2.82, 4 at 2.84 and 2 at 2.96 Å) and 2 Zn at 3.03 Å [cuboctahedron]", "Zn": "10 Ti (4 at 2.77, 4 at 2.82 and 2 at 2.92 Å) and 2 Nb at 3.03 Å [cuboctahedron]"}, "shortest_distances_of_other_pairs_Å": {"Nb–Nb": 3.76, "Zn–Zn": 3.76}, "lowest_mixture_of_other_formulas": [{"formula": "Ti2Zn", "space_group": "I4/mmm", "share_of_atoms": 0.5, "formation_energy_eV_per_atom": -0.18, "structure_is_from": "the Materials Project"}, {"formula": "Ti", "share_of_atoms": 0.333}, {"formula": "Nb", "share_of_atoms": 0.167}], "energy_above_that_mixture_meV_per_atom": 46}, "notes_on_the_results": {"notes": ["Started from a learned potential's guess instead, DFT relaxes the crystal into another form, which isn't clearly lower.", "The magnetic order is undecided, since the lowest states are too close to rank with confidence. DFT often gives a metal weak moments that the real one lacks, so this one's may not be real."]}, "run_times": {"relaxation_and_ground_state": ["The learned potential PET-MAD, first guess at the structure, which DFT may not use (6 atoms): 12 s on 4 vCPUs (AMD EPYC).", "r²SCAN single point, 20 runs (6 atoms): from 15 s (384 k-points, light settings) to 61 s (384 k-points, spin-polarised, light settings) on 4 vCPUs (Intel Xeon), summing to 11 min.", "r²SCAN single point, 17 runs (spin-polarised): from 6 s (12 atoms, 196 k-points, light settings) to 24 s (12 atoms, 192 k-points, light settings) on 16 vCPUs, summing to 4.6 min.", "r²SCAN relaxation, 5 runs (spin-polarised): from 7 s (6 atoms, 180 k-points, 4 steps) to 26 s (12 atoms, 432 k-points, 5 steps) on 16 vCPUs (AMD EPYC), summing to 88 s.", "r²SCAN single point (6 atoms, 384 k-points, spin-polarised, light settings): 4.8 min on 4 vCPUs (Intel Xeon).", "r²SCAN single point, 6 runs (12 atoms, spin-polarised, light settings): from 31 s (196 k-points) to 83 s (200 k-points) on 16 vCPUs, summing to 5.1 min.", "r²SCAN single point with band energies (12 atoms, 432 k-points, bands at 314 k-points, spin-polarised): 22 s on 16 vCPUs (AMD EPYC).", "Together these used 4.2 vCPU-hours."]}}